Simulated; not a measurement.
{"material": "amorphous Si₈₀Al₂₀ oxynitride with 71% N", "nominal_atomic_percent": {"Al": 8.33, "N": 41.44, "O": 16.93, "Si": 33.3}, "how_its_cells_were_made": "The learned potential PET-MAD-S 1.6 cooled 6 melts of about 102 atoms (starting temperature 3700 to 4100 K) at 81 to 90 K/ps, with its pressure corrected to DFT's, to 45% of their starting temperature, and then to 300 K in a few ps. VASP, in r²SCAN+rVV10 without spin, then relaxed each glass's atoms and volume at 0 K. Springs kept the hot anions from pairing. So fast a quench leaves more disorder than a real glass has, and the composition may really crystallise or unmix.", "cell": "Number 5 of 6. One cell's values scatter about the glass's.", "atoms_in_the_cell": {"Al": 8, "N": 42, "O": 17, "Si": 34}, "structure": {"method": "A learned potential's quench, last relaxed in r²SCAN+rVV10 by our DFT code.", "cubic_cell_side_angstrom": 10.352, "positions_angstrom": {"Al": [[6.33, 7.17, 5.18], [0.7, 10.15, 9.38], [1.5, 6.35, 8.49], [1.15, 2.32, 4.78], [9.33, 1.04, 5.64], [5.63, 5.27, 2.8], [5.85, 1.76, 2.94], [6.64, 1.2, 9.69]], "N": [[3.08, 4.89, 4.97], [8.46, 0.8, 9.87], [5.51, 7.46, 3.42], [5.92, 8.88, 1.03], [3.71, 10.13, 10.05], [1.8, 9.9, 7.96], [2.92, 2.29, 4.36], [9.96, 6.27, 8.47], [9.33, 5.23, 0.66], [0.48, 3.83, 5.61], [5.11, 3.5, 6.11], [9.0, 8.8, 7.72], [1.58, 0.88, 2.73], [9.16, 4.75, 3.42], [8.53, 9.89, 5.21], [7.97, 3.61, 5.96], [6.52, 2.5, 8.33], [9.57, 2.15, 4.12], [3.0, 7.52, 4.55], [2.49, 7.66, 9.43], [2.63, 2.39, 0.52], [4.43, 0.48, 2.64], [1.42, 4.09, 2.16], [7.9, 7.49, 10.01], [3.32, 8.41, 1.79], [8.32, 7.27, 5.19], [3.73, 2.63, 8.68], [5.35, 3.51, 3.58], [8.64, 1.23, 7.27], [0.86, 9.25, 0.62], [8.01, 7.12, 2.38], [6.75, 5.44, 4.33], [9.97, 2.58, 1.37], [5.04, 6.62, 6.39], [2.11, 6.17, 6.82], [6.33, 5.5, 1.03], [9.06, 3.44, 8.91], [6.61, 9.81, 8.8], [0.6, 8.65, 5.76], [3.62, 4.89, 0.24], [3.05, 10.12, 5.27], [1.33, 4.59, 9.32]], "O": [[4.8, 0.99, 6.92], [0.84, 8.59, 3.15], [7.34, 6.6, 7.63], [5.36, 7.22, 9.31], [6.44, 1.29, 4.59], [0.69, 6.26, 4.51], [7.45, 1.97, 2.2], [7.01, 9.62, 3.19], [1.58, 6.54, 1.36], [9.42, 0.1, 2.32], [5.33, 1.64, 0.41], [4.13, 8.89, 7.49], [0.6, 1.5, 9.48], [5.83, 9.24, 5.56], [3.8, 5.82, 2.57], [5.42, 4.98, 8.65], [0.76, 0.96, 5.85]], "Si": [[8.63, 7.28, 8.47], [8.21, 10.27, 8.3], [3.85, 1.52, 10.05], [8.97, 1.64, 2.55], [8.02, 2.79, 7.61], [8.28, 6.21, 3.85], [4.38, 9.69, 1.31], [0.57, 9.86, 2.19], [1.45, 5.19, 5.54], [1.29, 7.77, 4.48], [6.67, 8.25, 2.45], [2.03, 7.98, 0.69], [9.22, 8.55, 5.93], [5.76, 6.37, 7.86], [5.15, 5.5, 10.18], [3.1, 9.1, 8.73], [2.57, 5.27, 1.57], [3.86, 7.46, 3.11], [4.47, 9.93, 6.28], [4.0, 3.5, 4.76], [6.45, 3.91, 5.1], [9.31, 3.73, 4.84], [1.61, 9.95, 6.28], [3.1, 0.72, 3.72], [9.53, 2.1, 9.92], [6.48, 8.49, 9.84], [6.97, 10.14, 4.71], [3.47, 6.37, 5.82], [2.71, 3.68, 9.65], [7.94, 6.27, 0.88], [9.98, 4.83, 9.37], [10.02, 4.37, 1.96], [5.04, 2.51, 7.51], [1.48, 2.37, 1.72]]}}, "density": {"method": "The volume that VASP's r²SCAN+rVV10 gave after the learned potential's quench.", "known_error": "It was 4% from the measured density (root mean square) in 45 oxide glasses and dense films.", "g_per_cm3": 3.04}, "thermal_conductivity": {"method": "Calculated by the harmonic theory of Allen and Feldman, in r²SCAN+rVV10 without spin, by our plane-wave PAW DFT code. That relaxed the cell's atoms again at its volume, to 0.003 eV/Å, and found its force constants by perturbation theory, at 500 eV and Γ. They were interpolated to 4×4×4 wavevectors, with the long-ranged forces of the Born charges. A mode's diffusivity sums its couplings to the others by the heat flux, and we gave that sum's delta function a Gaussian's standard deviation of 1.8 meV, which is four spacings of the lower half of the modes. The modes have Bose–Einstein statistics, and the structure is frozen at every temperature. Anharmonicity, the long free paths of sound waves, any electrons' heat and a film's interfaces are left out.", "known_error": "It usually reads low, and it failed its check on films. For about 55 bulk oxide glasses at room temperature, it gave a median 0.8 of the measured value, and 0.65 to 1.1 for eight in ten. About a quarter of those were measured as diffusivities, which we multiplied by our own heat capacities. For 19 oxide and nitride films the median was 0.8 too, but that range was 0.5 to 1.6, and it predicted the changes between one laboratory's films no better than assuming none. In–Zn and In–Ga–Zn oxides read 0.45 to 0.75, and no oxide of Hf or Zr could be checked. Other temperatures are nearly unchecked, and the cold values can be much lower still, as Si₃N₄'s was at 100 K.", "cautions": ["Some of these results are doubtful; see the notes after them."], "at_300_k_w_per_m_k": 1.36, "along_x_y_and_z_at_300_k_w_per_m_k": [1.38, 1.34, 1.37], "by_temperature_w_per_m_k": {"100 K": 0.493, "150 K": 0.801, "200 K": 1.04, "250 K": 1.22, "300 K": 1.36, "400 K": 1.55, "500 K": 1.66, "600 K": 1.73}, "notes_on_the_results": {"cautions": ["In this cell, halving or doubling the Gaussian changes the value at 100 K by 15%."]}}, "dielectric_response": {"method": "Perturbation theory in r²SCAN+rVV10 by our DFT code, on a shifted 2×2×2 mesh, with the ions' part from the harmonic modes at Γ. One soft mode can dominate that part in a cell.", "known_error": "These weren't themselves checked against measurements. In 356 oxide cells both constants were a median 2% above those of a method in VASP, whose static constant erred by about 25% against measured oxides. That one was 1.6 to 1.8 times too high for five of nine films with much La or Zr, and only 0.4 to 0.6 of the four highest measured constants, those of Nb₂O₅, SrTa₂O₆, LaLuO₃ and a bismuth borate.", "electronic_dielectric_constant": 3.7, "static_dielectric_constant": 8.13, "mean_born_charges_e": {"Al": 2.82, "N": -2.38, "O": -1.97, "Si": 3.26}}, "run_times": ["r²SCAN+rVV10 relaxation, perturbation theory with a field and Allen–Feldman sums in our DFT code (101 atoms): 345 s on 16 vCPUs (AMD EPYC)."]}